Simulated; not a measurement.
{"formula": "Cs2Co3CrF12", "space_group": "R-3m", "property": "magnetic ground state among collinear orders", "method": {"name": "r²SCAN+U (U = 2.3 eV on Co and 1 eV on Cr)", "program": "dft", "known_error": "On oxides and halides with a U in our tests, it told rightly whether a magnet has a net moment or is an antiferromagnet in 158 of 184, missed measured ordered moments by 0.3 μB on average, and gave an order to 10 of 11 that really have none. Its competing phases and elements may have used any of our builds. Put on one zero, their energies agreed within 0.13 meV per atom in nine of ten, but about one magnetic run in fifty ended in another state."}, "notes": ["The moments are spins alone, and a site's is that within a sphere whose radius is about 0.4 of its atom's shortest bond.", "A label such as F2 counts that element's sites, in the structure's order."], "caution": "Some of these results are doubtful; see the notes after them.", "values": {"magnetic_order": "ferrimagnetic", "kind_of_order_is_decided_in_this_method": false, "net_moment_μB_per_formula_unit": 7.0, "magnetisation_T": 0.29, "site_moments_μB": {"Co": 2.84, "Cr": -2.39, "F2": 0.11}, "spin_polarisation_at_fermi_level_percent": -100, "whole_band_gap_of_the_insulating_spin_eV": 4.87, "list_of_orders": [{"order": "the ground state's order (spins opposed in none of the Co–Co pairs at 3.66 Å, all of the Co–Cr pairs at 3.68 Å and none of the Co–Co pairs at 6.34 Å)", "energy_meV_per_magnetic_atom": -3.6}, {"order": "spins opposed in none of the Co–Co pairs at 3.66 Å, half of the Co–Cr pairs at 3.68 Å and none of the Co–Co pairs at 6.34 Å", "energy_meV_per_magnetic_atom": -2.1}, {"order": "parallel spins", "energy_meV_per_magnetic_atom": 0}]}, "structure": {"cell": {"a": 7.316, "c": 18.095}, "sites": [["Cs", "6c", 0, 0, 0.3773], ["Co", "9d", 0.5, 0, 0.5], ["Cr", "3a", 0, 0, 0], ["F", "18h", 0.1251, 0.8749, 0.9411], ["F", "18h", 0.1287, 0.8713, 0.1909]], "relaxed_in": "r²SCAN+U (U = 2.3 eV on Co and 1 eV on Cr)", "starting_structure": "a calculated one from the Alexandria database"}, "ground_state": {"method": "r²SCAN+U", "program": "dft", "energy_above_hull_meV_per_atom": 3}, "notes_on_the_results": {"notes": ["By their coarse meshes of k-points, the list's energies can be several meV off.", "The polarisation is averaged over about 0.1 eV, and is negative since it favours the minority spin.", "The magnetic order is undecided, since the lowest states are too close to rank with confidence. One of them has opposed spins and no net moment, and the values are for another. Spins are parallel out to 3.66 Å, and opposed in all of the Co–Cr pairs at 3.68 Å.", "This is the lowest state found from nine collinear starts. The list's distances and energies, per Co or Cr atom, are from rougher runs with fewer k-points, on the structure relaxed from parallel spins. With the full k-points, and relaxed only where that promised a gain, this state lies 3.6 meV per Co or Cr atom below parallel spins. Relaxing this order promised next to no gain, so its structure is the one to which the parallel start relaxed. The list leaves out further states, from +1.0 up.", "The electrons with a U may settle in several states, and this is the lowest that a search found in this cell. A run that starts from free atoms' orbitals, with high parallel spins, ends instead in another metallic state. That lies 5 meV per atom above the lowest state that a search of the orbitals finds, with both on a starting guess that a learned potential had relaxed and DFT hadn't.", "The ground state's Fermi level lies about 0.3 eV below a gap of about 2.3 eV, with 1 hole between them for every 18 atoms. It is a half-metal, with its gap in the majority spin.", "The crystal comes out as a metal with its U, which suits insulators: a U favours moments, and an order of charges or orbitals that would open a gap can be missed."]}}